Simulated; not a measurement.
{"formula": "LaGaSi2", "space_group": "P-3m1", "property": "relaxed structure and formation energy", "method": {"name": "r²SCAN", "program": "dft", "known_error": "On alloys and other crystals with few anions or none in our tests, it missed measured formation enthalpies by 0.05 eV per atom and volumes by 1.5% on average. Its competing phases and elements may have used any of our builds. Put on one zero, their energies agreed within 0.13 meV per atom in nine of ten, but about one magnetic run in fifty ended in another state."}, "notes": ["A learned potential took the relaxation's first steps, and DFT finished it. No distortion of lower symmetry was looked for, except any that an order of spins or orbitals brings, so the crystal may be unstable against one.", "The hull is built from a list of measured and predicted phases of these elements, in the same method. Most of those were relaxed by a learned potential and then loosely by DFT, which in a few left the potential's cell as it was.", "The states at the Fermi level are averaged over about 0.1 eV.", "A label such as Si1 counts that element's sites, in the structure's order.", "The formation energy is relative to double hcp La, α-Ga and diamond Si.", "Our list of phases has no other structure of this formula, so none was compared."], "structure": {"cell": {"a": 4.187, "c": 11.405}, "sites": [["La", "2c", 0, 0, 0.1854], ["Ga", "2d", "1/3", "2/3", 0.4114], ["Si", "2d", "1/3", "2/3", 0.0062], ["Si", "2d", "1/3", "2/3", 0.6365]], "relaxed_in": "r²SCAN", "before_relaxation": {"source": "a calculated one from the Alexandria database", "space_group": "P-3m1", "cell": {"a": 4.195, "c": 11.378}, "sites": [["La", "2c", 0, 0, 0.1848], ["Ga", "2d", "1/3", "2/3", 0.4109], ["Si", "2d", "1/3", "2/3", 0.0067], ["Si", "2d", "1/3", "2/3", 0.6396]]}}, "values": {"formation_energy_eV_per_atom": -0.513, "energy_above_hull_meV_per_atom": 94, "cohesive_energy_eV_per_atom": 4.54, "band_gap_eV": 0.0, "states_at_fermi_level_per_eV_per_atom": 0.38, "unenhanced_sommerfeld_coefficient_mJ_per_K2_per_mol_of_atoms": 0.9, "density_g_per_cm3": 5.08, "volume_Å3_per_atom": 21.64, "magnetic_order": "none", "dimensions_of_bonding": 3, "is_polar": false, "nearest_neighbours_Å": {"Si–Si": 2.42, "Ga–Si": 2.48, "La–Si": 3.16}, "neighbours": {"La": "9 Si (3 at 3.16, 3 at 3.17 and 3 at 3.26 Å) and 3 Ga at 3.53 Å", "Ga": "4 Si (3 at 2.48 and 1 at 2.57 Å), 3 Ga at 3.15 Å and 3 La at 3.53 Å", "Si1": "3 Si at 2.42 Å and 6 La (3 at 3.17 and 3 at 3.26 Å)", "Si2": "4 Ga (3 at 2.48 and 1 at 2.57 Å) and 3 La at 3.16 Å"}, "lowest_mixture_of_other_formulas": [{"formula": "LaGaSi", "space_group": "I4_1md", "share_of_atoms": 0.75, "formation_energy_eV_per_atom": -0.81, "structure_is_from": "the Materials Project"}, {"formula": "Si", "share_of_atoms": 0.25}], "energy_above_that_mixture_meV_per_atom": 94}, "notes_on_the_results": {"notes": ["The relaxed crystal is itself among the listed phases, one built by analogy with a form of LaAlSi₂.", "No lower state came from starting with parallel or opposed spins."]}, "run_times": {"relaxation_and_ground_state": ["The learned potential PET-MAD, first guess at the structure, which DFT may not use (8 atoms): 17 s on 4 vCPUs (AMD EPYC).", "r²SCAN single point, 8 runs (8 atoms): from 6 s (225 k-points, light settings) to 17 s (225 k-points, spin-polarised, light settings) on 4 vCPUs (AMD EPYC), summing to 88 s.", "r²SCAN single point, 4 runs (16 atoms, spin-polarised, light settings): from 7 s (144 k-points) to 10 s (150 k-points) on 16 vCPUs (AMD EPYC), summing to 37 s.", "r²SCAN relaxation, 2 runs (8 atoms): 8 s (243 k-points, 5 steps) and 10 s (576 k-points, 4 steps) on 16 vCPUs (AMD EPYC).", "r²SCAN single point with band energies (8 atoms, 400 k-points, bands at 166 k-points): 7 s on 16 vCPUs (AMD EPYC).", "Together these used 24 vCPU-minutes."]}}